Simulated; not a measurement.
{"series": "ScCp2* (Cp is cyclopentadienyl, C5H5), on the clean faces of conductors", "what_changes": "the face", "about": "These values are gathered from the members' own records, and the series may have further members that aren't given here. A pair of members is compared in the methods that have both. The methods disagree on it if two put it in opposite orders, each by more than any stated margin, and it's otherwise too close to tell if one is within that margin. Signs are counted likewise. A percentage is null where the mean size is within the margin. Agreement between methods doesn't show that they're right.", "quantities": [{"quantity": "the energy of Sc(solid) + 10 CH4(g) → ScCp2* + 15 H2(g), in eV", "methods_and_checks": ["Plane-wave PAW DFT. rev-vdW-DF2 made the structures and vibrations, from starts that learned potentials proposed, and r²SCAN+rVV10, optB88-vdW and RPBE are single points on those structures. optB88-vdW is close kin to rev-vdW-DF2, so their agreement shows little, and RPBE has no dispersion, so it binds large fragments too weakly. A star marks what is adsorbed. Each fragment is alone in its cell on a clean face, where a film that grows is crowded and rough. Energies are electronic, with no zero-point energy unless they say so. Against 9 binding energies of H, O and small molecules on Ru, Rh and Ir, derived from measurements, the mean absolute error was 0.33 eV (29% of the mean size) in rev-vdW-DF2, 0.49 (43%) in r²SCAN+rVV10, 0.33 (29%) in optB88-vdW and 0.29 (25%) in RPBE. In rev-vdW-DF2, all of them were too strong. RPBE's error is mostly that of NH₃ and two alkanes, which it binds too weakly or not at all. In rev-vdW-DF2, 7 differences between them of over 0.2 eV (0.61 on average) were 25% off, and 100% had the right sign. So rev-vdW-DF2 missed our pass mark (0.2 eV and 25%, with differences under 50% off and 85% right in sign). Trends between faces are barely tested. No measured case had a halogen, a precursor or a large ligand, or was on Mo or a compound. In all 26 whole reactions that were checked against tabulated enthalpies (of metal halides, carbonyls and RuO₄), all four methods put the way from the gaseous precursor to the film too far uphill, by a mean 1.6 to 1.9 eV a molecule (47% to 57% of the mean size). Their spread doesn't show this error, and how it's shared among the steps is unknown."], "members": [{"member": "Al₃Sc(111)", "rev-vdW-DF2": 7.99, "r²SCAN+rVV10": 9.23, "optB88-vdW": 7.88, "RPBE": 10.76}, {"member": "ScSi(010)", "rev-vdW-DF2": 7.65, "r²SCAN+rVV10": 8.9, "optB88-vdW": 7.49, "RPBE": 10.58}], "agreement": {"margin": 0.05, "all methods but RPBE": {"on_each_member's_sign": {"agree": 2, "disagree": 0}, "on_each_pair's_order": {"agree": 1, "disagree": 0}}, "all methods": {"on_each_member's_sign": {"agree": 2, "disagree": 0}, "on_each_pair's_order": {"agree": 1, "disagree": 0}}, "r²SCAN+rVV10 against rev-vdW-DF2": {"on_each_member's_sign": {"agree": 2, "disagree": 0}, "on_each_pair's_order": {"agree": 1, "disagree": 0}, "mean_difference": 1.25, "mean_absolute_difference_as_percent_of_the_mean_size": 15.9, "mean_absolute_difference_in_changes_between_members_as_percent_of_their_mean_size": 2.9}, "optB88-vdW against rev-vdW-DF2": {"on_each_member's_sign": {"agree": 2, "disagree": 0}, "on_each_pair's_order": {"agree": 1, "disagree": 0}, "mean_difference": -0.135, "mean_absolute_difference_as_percent_of_the_mean_size": 1.7, "mean_absolute_difference_in_changes_between_members_as_percent_of_their_mean_size": 14.7}, "RPBE against rev-vdW-DF2": {"on_each_member's_sign": {"agree": 2, "disagree": 0}, "on_each_pair's_order": {"agree": 1, "disagree": 0}, "mean_difference": 2.85, "mean_absolute_difference_as_percent_of_the_mean_size": 36.4, "mean_absolute_difference_in_changes_between_members_as_percent_of_their_mean_size": 47.1}}}]}